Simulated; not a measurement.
{"formula": "BaCaPb", "space_group": "Pnma", "property": "Seebeck coefficient against doping and temperature", "of": {"carriers": "electrons"}, "method": {"name": "Boltzmann equation at a constant relaxation time, on HSE06's bands with spin–orbit coupling, as our own script fitted them to its levels and r²SCAN's", "program": "The DFT code and BoltzTraP2 26.3.1", "known_error": "In our tests on 16 doped crystals with gaps under 1 eV in r²SCAN, it missed 66 measured coefficients by 20 μV/K in the median, and nine in ten by under 70."}, "notes": ["BoltzTraP2 interpolated the bands from 282 k-points that symmetry leaves distinct, and misses further points near the edges by about 4 meV.", "The undoped values hang on the gap, and the coefficient above all on the assumption that electrons and holes have the same relaxation time. At 300 K they hold only for a perfect crystal, since a real one's defects can outnumber so few carriers.", "Each mass is that of one parabolic band with as many electrons and the same conductivity or Seebeck coefficient. Those are of the electrons alone, and count the undoped crystal's own among them.", "The values without an axis are for grains of all orientations side by side.", "While one sign of carrier conducts, the coefficient depends on how the relaxation time changes with energy, and not on its length. The second set of values has scattering in proportion to the density of states, which in doped crystals missed measurements by more, nearly always falling short, and sometimes had the wrong sign.", "Doping only moves the Fermi level in the static crystal's bands, which is crude at 10²¹ per cm³. Phonon drag and polarons are left out, and whether the crystal can be so doped or so heated isn't calculated.", "The remaining notes are on the crystal's structure and ground state.", "The ground state's two gaps alone don't show whether spin–orbit coupling has inverted the bands.", "Without spin–orbit coupling, the gap in r²SCAN of a compound of Pb, Bi or Po can be far wider than the real one, as it is in PbTe and Bi₂Te₃.", "With spin–orbit coupling a gap in r²SCAN is usually too narrow, unless the bands are inverted, so it needn't be nearer the real one than the gap without."], "caution": "Some of these results are doubtful; see the notes after them.", "values": {"net_doping_per_cm3": [1e+18, 1e+19, 1e+20, 1e+21], "seebeck_coefficient_microvolt_per_K": {"300 K": [-372, -182, -53, -49], "600 K": [-224, -261, -117, -75], "900 K": [-113, -187, -181, -96]}, "seebeck_coefficient_with_scattering_by_density_of_states_microvolt_per_K": {"300 K": [-329, -143, -12, 58], "600 K": [-318, -210, -42, 65], "900 K": [-218, -207, -87, 46]}, "seebeck_coefficient_by_axis_microvolt_per_K": {"a": {"300 K": [-375, -189, -57, -83], "600 K": [28, -255, -141, -120], "900 K": [61, -64, -219, -139]}, "b": {"300 K": [-371, -180, -50, -41], "600 K": [-261, -258, -110, -60], "900 K": [-137, -197, -168, -78]}, "c": {"300 K": [-377, -187, -59, -38], "600 K": [-374, -277, -127, -69], "900 K": [-279, -286, -194, -100]}}, "conductivity_over_relaxation_time_1e18_per_ohm_m_s": {"300 K": [0.1, 1.0, 7.5, 30], "600 K": [0.22, 0.87, 6.5, 28], "900 K": [0.97, 1.2, 5.1, 24]}, "conductivity_over_relaxation_time_by_axis_1e18_per_ohm_m_s": {"a": {"300 K": [0.036, 0.35, 3.0, 19], "600 K": [0.12, 0.33, 2.7, 18], "900 K": [0.63, 0.65, 2.3, 16]}, "b": {"300 K": [0.23, 2.2, 16, 54], "600 K": [0.44, 1.8, 13, 49], "900 K": [1.9, 2.4, 10, 42]}, "c": {"300 K": [0.049, 0.48, 3.9, 18], "600 K": [0.092, 0.43, 3.5, 16], "900 K": [0.39, 0.55, 2.7, 14]}}, "undoped_seebeck_coefficient_microvolt_per_K": {"300 K": -210, "600 K": -138, "900 K": -102}, "undoped_seebeck_coefficient_with_scattering_by_density_of_states_microvolt_per_K": {"300 K": -597, "600 K": -323, "900 K": -219}, "undoped_seebeck_coefficient_by_axis_microvolt_per_K": {"a": {"300 K": 376, "600 K": 161, "900 K": 75}, "b": {"300 K": -360, "600 K": -193, "900 K": -128}, "c": {"300 K": -656, "600 K": -371, "900 K": -277}}, "undoped_conductivity_over_relaxation_time_1e18_per_ohm_m_s": {"300 K": 0.002, "600 K": 0.18, "900 K": 0.95}, "undoped_conductivity_over_relaxation_time_by_axis_1e18_per_ohm_m_s": {"a": {"300 K": 0.0015, "600 K": 0.12, "900 K": 0.63}, "b": {"300 K": 0.0039, "600 K": 0.36, "900 K": 1.8}, "c": {"300 K": 0.00068, "600 K": 0.069, "900 K": 0.38}}, "undoped_carriers_of_each_sign_per_cm3": {"300 K": 1.3e+16, "600 K": 1.5e+18, "900 K": 1.1e+19}, "fermi_level_above_the_conduction_band_bottom_eV": {"300 K": [-0.05, 0.02, 0.17, 0.4], "600 K": [-0.12, -0.03, 0.14, 0.37], "900 K": [-0.11, -0.08, 0.08, 0.33]}, "conductivity_mass_in_electron_masses": {"300 K": [0.27, 0.28, 0.37, 0.93], "600 K": [0.33, 0.33, 0.43, 1.0], "900 K": [0.46, 0.47, 0.57, 1.2]}, "seebeck_mass_in_electron_masses": {"300 K": [0.39, 0.38, 0.38, 1.6], "600 K": [0.4, 0.4, 0.47, 1.3], "900 K": [0.52, 0.52, 0.61, 1.1]}, "highest_power_factor_over_relaxation_time_1e10_W_per_m_K2_s": {"300 K": 7.3, "600 K": 16, "900 K": 23}, "doping_at_that_power_factor_per_cm3": {"300 K": 1e+21, "600 K": 9e+20, "900 K": 7e+20}, "seebeck_coefficient_at_that_power_factor_microvolt_per_K": {"300 K": -49, "600 K": -77, "900 K": -108}, "with_a_coefficient_of_at_least_100_microvolt_per_K": {"highest_power_factor_over_relaxation_time_1e10_W_per_m_K2_s": {"300 K": 3.4, "600 K": 9.5}, "doping_at_that_power_factor_per_cm3": {"300 K": 1e+19, "600 K": 2e+20}, "seebeck_coefficient_at_that_power_factor_microvolt_per_K": {"300 K": -154, "600 K": -101}}, "gap_of_these_bands_eV": 0.38}, "structure": {"cell": {"a": 8.955, "b": 5.354, "c": 9.745}, "sites": [["Ba", "4c", 0.0208, 0.25, 0.1816], ["Ca", "4c", 0.144, 0.25, 0.5724], ["Pb", "4c", 0.2758, 0.25, 0.8927]], "relaxed_in": "r²SCAN", "starting_structure": "a calculated one from the Materials Project"}, "ground_state": {"method": "r²SCAN", "program": "dft", "energy_above_hull_meV_per_atom": 0, "magnetic_order": "none"}, "notes_on_the_results": {"notes": ["The bands are r²SCAN's, corrected by a fit to HSE06's own levels at 48 k-points. Near the edges the fit misses a point that is left out of it by about 17 meV, on average.", "The bands have a gap of 0.38 eV, against a gap of 0.32 eV in r²SCAN with spin–orbit coupling. HSE06 was made self-consistent on a thin k-mesh, which can widen a narrow gap by about 0.05 eV.", "Within 0.3 eV of their bottom, the conduction bands have minima at Γ (one valley). Near the valence band's top the fit misses one of HSE06's own levels by 25 meV.", "The undoped crystal's own electrons and holes change the coefficient by 10 μV/K or more up to 10¹⁸ per cm³ at 600 K and up to 10¹⁹ at 900 K, and the second set's often at heavier doping and lower temperature too. Those values hang on the gap, and on giving electrons and holes the same relaxation time.", "The highest power factor is sought among the dopings of 10¹⁷ to 10²¹ per cm³ that give the coefficient the carriers' own sign, and leave the Fermi level within 0.5 eV of the gap. At 300 and 600 K its coefficient is under 100 μV/K in size, so the carriers' own conduction of heat would leave a poor thermoelectric."]}, "run_times": {"this_property": ["r²SCAN+SOC single point with band energies, 8 runs (12 atoms, 54 k-points): from 18 s (bands at 6 k-points) to 88 s (bands at 97 k-points) on 16 vCPUs (AMD EPYC), summing to 6.3 min.", "Gaussian-process model of a hybrid's correction to the bands, 4 runs: 3 s each on 4 vCPUs (AMD EPYC), summing to 12 s.", "HSE06+SOC single point with band energies, 4 runs (12 atoms, 12 k-points, light settings): from 78 s (bands at 9 k-points) to 1.8 min (bands at 12 k-points) on 32 vCPUs (AMD EPYC), summing to 6.2 min.", "BoltzTraP2, band interpolation and Boltzmann transport (12 atoms, 16 bands, 282 irreducible k-points): 11 s on 4 vCPUs (AMD EPYC).", "BoltzTraP2, band interpolation and search for valleys (12 atoms, 16 bands, 282 irreducible k-points): 6 s on 4 vCPUs (AMD EPYC).", "Together these used 5.0 vCPU-hours."]}}